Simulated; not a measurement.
{"formula": "Sm4NBr2Cl3", "space_group": "C2/m", "property": "band gap", "method": {"name": "HSE06, without phonons or spin–orbit coupling", "program": "our DFT code", "known_error": "In our tests HSE06 closed several narrow gaps, of up to 0.3 eV, and an optical one of 0.75 eV. A zero can also be false where the real crystal has a lower symmetry."}, "notes": ["The calculation keeps the crystal's symmetry, so it could miss a gap that needs orbitals or charges to order, or atoms to pair.", "The remaining notes are on the crystal's structure and ground state.", "Sm is calculated as trivalent, with its 4f electrons held in the core, so their moment and levels are left out. Its PAW file is pslibrary's, regenerated with an added f projector that was set by agreement with VASP.", "Sm's empty 4f level may really lie below the conduction band, and narrow the gap. Sm is really divalent in salts such as its diiodide, but is held trivalent here. This crystal's salt-forming anions can't take three electrons from each Sm, so it may really hold Sm²⁺, with another gap, volume and energy, or lie above a mixture that does."], "structure": {"cell": {"a": 17.388, "b": 3.734, "c": 7.82, "beta": 104.08}, "sites": [["Sm", "4i", 0.1422, 0, 0.0794], ["Sm", "4i", 0.4995, 0, 0.789], ["N", "2a", 0, 0, 0], ["Br", "4i", 0.3282, 0, 0.1901], ["Cl", "2c", 0, 0, 0.5], ["Cl", "4i", 0.3369, 0, 0.6506]], "relaxed_in": "r²SCAN+rVV10", "starting_structure": "a calculated one from the Open Quantum Materials Database"}, "values": {"band_gap_eV": 0.0}, "ground_state": {"method": "r²SCAN+rVV10", "program": "our DFT code", "energy_above_hull_meV_per_atom": 3, "band_gap_eV": 0.0, "magnetic_order_without_4f_moments": "none"}, "notes_on_the_results": {"notes": ["The valence and conduction bands overlap, by at least 0.11 eV."]}, "run_times": {"this_property": ["Our DFT code, HSE06 single point with band energies (10 atoms, 80 k-points, bands at 7 k-points): 5.5 min on 16 vCPUs (Intel Xeon)."]}}